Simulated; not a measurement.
{"formula": "C6H13Cl2Fe2NO11", "space_group": "Cc", "property": "surface energy and band edges", "of": {"face": "(0 1 0)", "termination": "Cl, with H at 0.38 Å, H2O at 0.94 Å, C2O at 1.40 Å, Fe at 1.53 Å and C at 1.79 Å beneath it as cut"}, "method": {"name": "r²SCAN+U+rVV10 (U = 2.5 eV on Fe) on a slab", "program": "dft"}, "notes": ["The cut isn't flat, but goes round some atoms.", "The cut breaks 3.7 Fe–O (2.03 to 2.09 Å) bonds per nm², besides 1.9 H···Cl (2.52 Å) hydrogen bonds, for the two new faces together.", "With a U, the d or f electrons at a face may have several states, and no other was sought.", "The slab is bare and stoichiometric. A learned potential (PET-OMat) chose its cut and starting positions, from which r²SCAN+U+rVV10 relaxed it.", "The remaining notes are on the crystal's structure and ground state.", "In our tests on oxides, the gap in r²SCAN with a U missed measured ones by 0.5 eV on average, and was about as often too wide as too narrow.", "r²SCAN+U+rVV10 can choose the wrong magnetic order, or give one to a crystal that really has none."], "caution": "Some of these results are doubtful; see the notes after them.", "values": {"surface_energy_J_per_m2": null, "ionisation_energy_eV": null, "electron_affinity_eV": null}, "structure": {"cell": {"a": 9.024, "b": 14.482, "c": 12.971, "beta": 113}, "sites": [["N", "4a", 0.0027, 0.1112, 0.0004], ["H", "4a", 0.0353, 0.2426, 0.9464], ["H", "4a", -0.0108, 0.0725, 0.9306], ["H", "4a", 0.072, 0.0583, 0.3749], ["H", "4a", 0.1231, 0.1113, 0.0513], ["H", "4a", 0.161, 0.4273, 0.5591], ["H", "4a", 0.1924, 0.323, 0.4045], ["H", "4a", 0.2424, 0.2194, 0.3548], ["H", "4a", 0.2796, 0.3262, 0.3034], ["H", "4a", 0.3285, 0.5516, 0.5856], ["H", "4a", 0.389, 0.4217, 0.8404], ["H", "4a", 0.4469, 0.2588, 0.5464], ["H", "4a", 0.4403, 0.4223, 0.5416], ["H", "4a", 0.3909, 0.4873, 0.6931], ["Fe", "4a", 0.0325, 0.2988, 0.6205], ["Fe", "4a", 0.4083, 0.0395, 0.8999], ["C", "4a", 0.0589, 0.4296, 0.7912], ["C", "4a", 0.1655, 0.1677, 0.7912], ["C", "4a", 0.2804, 0.2906, 0.3778], ["C", "4a", 0.2905, 0.1833, 0.7399], ["C", "4a", 0.3783, 0.0847, 0.2238], ["C", "4a", 0.4462, 0.2916, 0.4706], ["O", "4a", 0.0374, 0.2124, 0.7512], ["O", "4a", 0.0615, 0.3902, 0.5222], ["O", "4a", 0.098, 0.4788, 0.8774], ["O", "4a", 0.1526, 0.3908, 0.755], ["O", "4a", 0.202, 0.1101, 0.8698], ["O", "4a", 0.255, 0.2424, 0.6627], ["O", "4a", 0.2837, 0.0419, 0.2553], ["O", "4a", 0.3356, 0.4881, 0.6107], ["O", "4a", 0.3401, 0.1392, 0.1416], ["O", "4a", 0.4153, 0.1359, 0.7794], ["O", "4a", 0.4649, 0.4668, 0.8345], ["Cl", "4a", 0.344, 0.065, 0.5079], ["Cl", "4a", 0.3815, 0.307, 0.9923]], "relaxed_in": "r²SCAN+U+rVV10 (U = 2.5 eV on Fe)", "starting_structure": "a measured one from the Crystallography Open Database", "slab": {"atoms": 140, "thickness_A": 14.5, "surface_cell": {"a": 9.02, "b": 12.58, "gamma": 71.7}}}, "ground_state": {"method": "r²SCAN+U+rVV10", "program": "dft", "energy_above_hull_meV_per_atom": 101, "magnetic_order": "ferrimagnetic"}, "notes_on_the_results": {"notes": ["More than 3.5 Å below the face, neighbouring atoms move 0.6 Å against each other as the slab relaxes, so it may no longer be a piece of this crystal. So its figures are unreliable, and none is given as a value.", "The remaining notes are on the crystal's structure and ground state.", "Its opposed Fe moments are equal, as in an antiferromagnet, and it counts as ferrimagnetic only because no symmetry relates their sites."], "on_the_method": {"known_error": "None applies, since it gives no value."}}, "run_times": {"this_property": ["The learned potential PET-OMat, first guess at the structure, which DFT may not use (70 atoms): 24 s on 4 vCPUs (AMD EPYC).", "The learned potential PET-OMat, screening and relaxations of candidate slabs, 10 runs: from 10 s (at most 96 atoms) to 16 min (at most 200 atoms, 1 face) on 16 vCPUs, summing to 64 min.", "r²SCAN+U+rVV10 single point, 18 runs (spin-polarised): from 51 s (70 atoms, 24 k-points) to 18 min (140 atoms, 24 k-points, cell with vacuum) on 16 vCPUs (AMD EPYC), summing to 2.1 h.", "r²SCAN+U+rVV10 single point, 4 runs (210 atoms, spin-polarised, cell with vacuum): from 17 min (35 k-points) to 43 min (24 k-points) on 32 vCPUs, summing to 1.9 h.", "r²SCAN+U+rVV10 relaxation in a fixed cell, 3 runs (140 atoms, spin-polarised, cell with vacuum): from 6.7 min (4 k-points, 21 steps) to 19 min (12 k-points, 14 steps) on 16 vCPUs (AMD EPYC), summing to 36 min.", "r²SCAN+U+rVV10 relaxation in a fixed cell (210 atoms, 12 k-points, spin-polarised, cell with vacuum, 12 steps): 32 min on 32 vCPUs (AMD EPYC).", "r²SCAN+U+rVV10 single point with band energies, 2 runs (spin-polarised): 29 s (70 atoms, 12 k-points, bands at 1 k-point) and 20 min (210 atoms, 24 k-points, bands at 14 k-points, cell with vacuum) on 16 vCPUs (AMD EPYC).", "HSE06 single point with band energies (70 atoms, 12 k-points, bands at 2 k-points, spin-polarised): 68 s on 32 vCPUs (AMD EPYC).", "Together these used 143 vCPU-hours.", "These runs were for 6 cuts of its faces together."]}}